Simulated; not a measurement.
{"formula": "LaScSi", "space_group": "I4/mmm", "property": "magnetic ground state among collinear orders", "method": {"name": "r²SCAN", "program": "dft", "known_error": "On metals with no moment on V to Ni or in an f shell in our tests, it told rightly whether a magnet has a net moment or is an antiferromagnet in 4 of 7, gave moments to 7 of 18 that have no magnetic order, and made weak magnets' moments several times too large."}, "notes": ["The moments are spins alone, and a site's is that within a sphere whose radius is about 0.4 of its atom's shortest bond.", "The polarisation is averaged over about 0.1 eV.", "r²SCAN can give a metal moments that are too large, or that the real one lacks, and can choose the wrong order."], "caution": "Some of these results are doubtful; see the notes after them.", "structure": {"cell": {"a": 4.352, "c": 16.283}, "sites": [["La", "4e", 0, 0, 0.177], ["Sc", "4c", 0, 0.5, 0], ["Si", "4e", 0, 0, 0.3827]], "relaxed_in": "r²SCAN", "starting_structure": "a calculated one from the Materials Project"}, "values": {"magnetic_order": "ferromagnetic", "kind_of_order_is_decided_in_this_method": true, "net_moment_μB_per_formula_unit": 1.0, "magnetisation_T": 0.15, "site_moments_μB": {"La": 0.25, "Sc": 0.22, "Si": -0.05}, "spin_polarisation_at_fermi_level_percent": 60, "list_of_orders": [{"order": "parallel spins", "energy_meV_per_magnetic_atom": 0}, {"order": "spins opposed in all of the La–La pairs at 5.76 Å (no moment on Sc)", "energy_meV_per_magnetic_atom": 7.8}, {"order": "parallel spins (no moment on La and 0.1 μB on Sc)", "energy_meV_per_magnetic_atom": 37}, {"order": "no moments", "energy_meV_per_magnetic_atom": 37}]}, "ground_state": {"method": "r²SCAN", "program": "dft", "energy_above_hull_meV_per_atom": 0}, "notes_on_the_results": {"notes": ["By their coarse meshes of k-points, the list's energies can be several meV off.", "This is the lowest state found from 11 collinear starts. The list's distances and energies, per La or Sc atom, are from rougher runs with fewer k-points, on the structure relaxed from parallel spins. With the two compared states relaxed and with the full k-points, the best other state lies 7.3 meV per La or Sc atom higher."]}}